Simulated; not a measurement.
{"formula": "Li2TlInS4", "space_group": "I-4", "property": "effective masses", "method": {"name": "r²SCAN without spin–orbit coupling or phonons, as the bare bands' conductivity masses, averaged over each edge's carriers at 300 K", "program": "The DFT code and BoltzTraP2 26.3.1", "known_error": "In our tests against HSE06 with spin–orbit coupling, r²SCAN's mean masses were 8% off for the electrons of 12 semiconductors and 13% off for the holes of nine, which were mostly too light."}, "notes": ["A carrier's mass is the harmonic mean over directions.", "The distance to the next band is the least at one k-point, among the states within 0.1 eV of the edge.", "Spin–orbit coupling on its heavy atoms can change the masses markedly.", "The remaining notes are on the crystal's structure and ground state.", "The gap in r²SCAN is typically 20 to 30% too narrow, by our tests."], "structure": {"cell": {"a": 5.722, "c": 11.377}, "sites": [["Li", "2a", 0, 0, 0], ["Li", "2c", 0, 0.5, 0.25], ["Tl", "2b", 0, 0, 0.5], ["In", "2d", 0, 0.5, 0.75], ["S", "8g", 0.2388, 0.244, 0.1276]], "relaxed_in": "r²SCAN", "starting_structure": "a calculated one from the Open Quantum Materials Database"}, "values": {"electron_mass_mₑ": 0.37, "electron_masses_by_direction_mₑ": {"in the ab plane": 0.35, "along c": 0.44}, "electron_density_of_states_mass_mₑ": 0.36, "effective_density_of_conduction_states_at_300_K_per_cm3": 5.3e+18, "conduction_bottom_at": "Γ", "distance_to_the_next_conduction_band_eV": 1.85, "hole_mass_mₑ": 1.1, "hole_density_of_states_mass_mₑ": 2.1, "effective_density_of_valence_states_at_300_K_per_cm3": 7.9e+19, "valence_top_at": "Γ", "distance_to_the_next_valence_band_eV": 0.0}, "ground_state": {"method": "r²SCAN", "program": "dft", "energy_above_hull_meV_per_atom": 1, "magnetic_order": "none"}, "run_times": {"this_property": ["r²SCAN single point with band energies (8 atoms, 4×4×4 k-mesh, bands at 39 k-points): 8 s on 4 vCPUs (Intel Xeon).", "r²SCAN single point with band energies, 5 runs (8 atoms, 4×4×4 k-mesh): from 6 s (bands at 270 k-points) to 16 s (bands at 246 k-points) on 16 vCPUs, summing to 48 s.", "BoltzTraP2, band interpolation and Boltzmann transport (8 atoms, 4 bands, 793 irreducible k-points): 22 s on 4 vCPUs (Intel Xeon).", "Together these used 15 vCPU-minutes."]}}